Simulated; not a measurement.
{"material": "amorphous SiO₂/largely crystalline HfO₂ with an oxide layer of 75% Al and 25% Ce", "family": "dipole layers between amorphous silica and largely crystalline hafnia", "design": {"dopant": "Al", "codopant": "Ce", "share": 25}, "added_cations_1e14_per_cm2": {"Al": 5.44, "Ce": 1.81}, "method": "Learned potentials made this structure. NEP89 quenched the two films, and PET-MAD relaxed them, and then, with every mass set to 25 u, melted the middle of the stack at 5000 K, held it at 3200 K for 4.5 ps, cooled it to 1400 K in 9 ps and then to 100 K, and relaxed it. r²SCAN at 500 eV (PAW, Γ point, dipole correction) then relaxed it for up to 12 steps, towards 0.12 eV/Å. Atoms tagged 0 stayed where the potentials put them, and those tagged 2 moved as one body. The undoped stacks' and crystalline oxides' values were calculated beforehand in the DFT code, with the same PAW files. A threshold shift is the vacuum step of a blank, which is the same stack with a layer of HfO₂, less this stack's.", "check_against_measurements": "This method missed its check: for six elements, differences between mean shifts were 0.32 V off, where 0.25 was allowed and predicting no change gives 0.44. That supports a large change's direction, and not its size. The other quantities are unchecked. Measured with Al alone, in other stacks: +40 mV for each 10¹⁴/cm² (Suarez-Segovia et al., IEEE Electron Device Letters), and +0.12 V for 0.56 nm of its oxide (Zheng et al., IEEE Transactions on Electron Devices, 2022). No measured shift was compared for Ce.", "limits": "There is no silicon channel, gate metal or fixed charge, and the layer was put at the interface by hand. The potentials have no explicit long-range electrostatics. PET-MAD's energies favour large dipoles more than r²SCAN's do, so it probably exaggerates differences between layers. The slab's free faces can set its gap. The melt's height is fixed by an assumed volume for each oxide, which the added thickness mostly repeats.", "note": "This is one small glass. Its step scatters from glass to glass by 0.6 to 1.2 V, depending on the layer, so only the mean of many is a prediction. A state's shares are as the DFT code divides it among the atoms, and another division would give other shares.", "zero_of_the_shifts": "The blank only adds HfO₂ to HfO₂, which should shift nothing, yet its vacuum step lies 0.26 ± 0.05 V from that of the stack with no layer, for an unknown cause. So the zero of these shifts is unsure by about that much, and those from the blank were mostly more negative than the measured ones. This layer's mean shift is negative from the blank and positive from the stack with no layer, so the calculation doesn't show which way it moves a threshold.", "threshold_shift_of_all_cells_V": {"mean": -0.021, "standard_error": 0.073, "cells": 122, "mean_from_the_stack_with_no_layer": 0.248}, "left_out_of_the_mean_because": "the gap was under 0.2 eV", "r2SCAN": {"vacuum_step_hafnia_less_silica_eV": -0.028, "slab_gap_eV": 0.042, "highest_filled_state_shares": {"O": 0.95, "Si": 0.0, "Hf": 0.04, "Al": 0.0, "Ce": 0.0}, "lowest_empty_state_shares": {"O": 0.02, "Si": 0.0, "Hf": 0.0, "Al": 0.0, "Ce": 0.98}, "threshold_shift_V": -1.323, "largest_force_left_eV_per_angstrom": 0.925, "dopants": {"Al": {"effective_coordination_number": 4.06, "oxygen_bond_angstrom": 1.789, "share_of_its_oxygens_on_Si": 0.45, "share_of_its_oxygens_on_Hf": 0.64}, "Ce": {"effective_coordination_number": 4.24, "oxygen_bond_angstrom": 2.214, "share_of_its_oxygens_on_Si": 0.55, "share_of_its_oxygens_on_Hf": 0.45}}, "Si_O_Si_bridges": 41, "oxygens_on_one_Si": 14, "O_O_bonds": 0}, "structure_from_the_learned_potentials": {"cell_angstrom": [10.5, 10.5, 29.0], "elements": "O O O O Si O O Si O Si O Si O O O O O Si Si O O Si Si Si O Si O O O Si O O O Si Si O O O Si O Si O O Si O Si O O Si O O O O O Si O O O O O O Si O Si Si O O O Si O O Si O O Hf O O O O O Hf O Hf Hf O O O Hf Hf O Hf Hf O O Hf Hf O O O O O O O O O Hf O O Hf Hf O O O O O O O Hf O O O Hf Hf Hf O Hf Hf O O O Hf O O O Hf O O O Hf O Hf O Hf O O O Al Al O O Al O Al O O O O O Al O O Ce O Ce Al", "tags": "111010101100111010101010011111110101000001110000000000011001110011110001112212122212112122222111111122121221212212112121112111222212211221112122111111111111111111111", "positions_angstrom": [[2.427, 8.718, 12.436], [8.567, 7.82, 10.255], [8.684, 3.422, 13.902], [5.884, 2.443, 5.761], [1.242, 2.328, 11.722], [0.564, 1.267, 5.676], [6.359, 2.19, 13.563], [8.22, 1.629, 8.562], [8.853, 5.732, 9.28], [3.446, 4.606, 10.995], [4.979, 0.571, 7.527], [3.121, 4.092, 7.944], [9.104, 2.595, 16.394], [1.25, 9.529, 10.185], [5.247, 10.382, 14.026], [8.508, 2.124, 5.522], [9.768, 5.674, 11.792], [9.2, 8.319, 6.139], [1.67, 8.19, 9.342], [8.0, 7.351, 5.533], [5.654, 1.035, 10.057], [5.835, 0.018, 8.78], [9.221, 9.573, 13.571], [1.862, 1.843, 9.039], [3.276, 1.653, 5.893], [4.702, 7.539, 9.335], [8.206, 2.384, 9.987], [3.178, 4.885, 9.384], [2.408, 3.491, 11.579], [6.263, 9.124, 13.553], [6.341, 4.647, 14.423], [0.667, 7.01, 9.92], [7.012, 6.582, 7.81], [9.718, 6.569, 10.491], [3.934, 6.487, 6.431], [3.198, 7.919, 9.904], [9.583, 1.3, 7.758], [5.411, 6.386, 5.737], [4.66, 1.943, 6.711], [0.157, 7.94, 5.489], [6.974, 6.236, 6.208], [1.601, 0.809, 12.218], [3.232, 1.627, 9.843], [7.12, 3.61, 13.496], [1.915, 0.639, 7.947], [9.534, 1.0, 6.155], [1.792, 3.168, 8.076], [2.84, 7.321, 5.572], [8.152, 7.243, 8.77], [7.395, 0.229, 8.373], [2.162, 9.77, 5.686], [4.149, 7.168, 7.873], [7.429, 4.682, 5.89], [3.195, 5.057, 6.656], [1.643, 8.293, 6.069], [4.26, 1.44, 12.275], [5.63, 6.387, 9.982], [9.048, 9.944, 5.888], [7.467, 2.858, 7.803], [9.398, 8.395, 14.682], [4.813, 3.544, 10.809], [4.923, 1.462, 13.755], [4.41, 3.12, 7.8], [1.981, 0.748, 6.302], [4.494, 1.9, 10.778], [0.726, 2.062, 10.171], [5.555, 8.972, 9.153], [0.247, 3.016, 12.77], [7.337, 3.072, 6.195], [9.196, 7.953, 7.742], [1.437, 8.235, 7.666], [1.33, 9.718, 11.843], [10.332, 9.372, 12.403], [3.444, 5.028, 15.879], [2.16, 0.431, 23.082], [0.407, 6.829, 23.507], [0.907, 2.026, 15.493], [2.163, 9.678, 21.498], [7.392, 8.428, 19.814], [5.66, 9.685, 21.495], [9.159, 0.432, 23.081], [5.66, 7.158, 21.696], [9.094, 9.807, 19.26], [5.66, 0.435, 23.079], [7.15, 5.781, 19.425], [7.013, 0.945, 16.636], [5.66, 1.908, 21.689], [7.788, 2.121, 18.065], [7.411, 8.272, 21.978], [7.41, 4.389, 23.452], [5.66, 5.684, 23.084], [0.411, 3.017, 21.981], [3.911, 4.388, 23.455], [9.699, 1.004, 18.433], [7.166, 7.274, 18.056], [0.332, 2.686, 17.509], [7.703, 9.425, 12.911], [3.797, 3.147, 19.897], [5.326, 8.127, 12.74], [7.354, 0.454, 19.307], [0.41, 4.387, 23.452], [9.16, 7.153, 21.686], [0.108, 8.514, 19.823], [7.413, 6.832, 23.506], [6.036, 3.51, 17.579], [7.411, 3.021, 21.978], [2.16, 7.15, 21.692], [8.474, 8.924, 17.428], [3.909, 8.27, 21.982], [9.253, 5.33, 19.457], [7.41, 9.639, 23.454], [0.408, 9.637, 23.449], [7.113, 3.061, 19.887], [2.16, 1.9, 21.691], [1.171, 7.16, 16.514], [4.051, 8.469, 19.88], [3.908, 6.83, 23.511], [5.565, 4.355, 19.398], [9.161, 1.903, 21.691], [8.941, 6.36, 17.606], [3.516, 7.708, 17.161], [2.178, 4.548, 19.28], [3.909, 3.021, 21.98], [4.37, 8.918, 15.874], [3.911, 5.524, 18.998], [2.572, 1.264, 19.361], [2.16, 5.681, 23.084], [5.659, 4.436, 21.497], [3.909, 1.58, 23.506], [3.911, 9.638, 23.456], [5.317, 4.656, 16.081], [7.409, 1.582, 23.504], [9.158, 9.681, 21.496], [1.242, 4.425, 17.546], [5.627, 9.844, 19.44], [9.161, 4.43, 21.494], [0.41, 1.578, 23.51], [2.399, 1.986, 17.53], [9.909, 6.877, 15.829], [6.011, 6.315, 16.804], [9.16, 5.683, 23.078], [9.255, 3.657, 18.592], [0.411, 8.266, 21.978], [2.162, 4.429, 21.499], [3.108, 10.323, 15.875], [1.04, 2.763, 19.668], [9.937, 4.551, 13.142], [2.598, 1.497, 15.812], [9.278, 0.516, 14.253], [7.226, 4.254, 11.994], [3.656, 7.498, 12.783], [3.512, 7.496, 14.608], [9.717, 2.089, 14.8], [0.664, 5.858, 19.709], [10.266, 5.493, 14.558], [3.983, 2.155, 14.861], [5.859, 9.039, 17.528], [6.526, 8.741, 15.159], [7.23, 9.778, 16.483], [1.91, 10.049, 18.639], [4.441, 0.788, 19.169], [2.119, 8.062, 18.903], [3.535, 5.88, 11.952], [7.002, 4.303, 9.984], [2.743, 6.59, 15.971]]}, "structure_after_r2SCAN": {"cell_angstrom": [10.5, 10.5, 29.0], "elements": "O O O O Si O O Si O Si O Si O O O O O Si Si O O Si Si Si O Si O O O Si O O O Si Si O O O Si O Si O O Si O Si O O Si O O O O O Si O O O O O O Si O Si Si O O O Si O O Si O O Hf O O O O O Hf O Hf Hf O O O Hf Hf O Hf Hf O O Hf Hf O O O O O O O O O Hf O O Hf Hf O O O O O O O Hf O O O Hf Hf Hf O Hf Hf O O O Hf O O O Hf O O O Hf O Hf O Hf O O O Al Al O O Al O Al O O O O O Al O O Ce O Ce Al", "tags": "111010101100111010101010011111110101000001110000000000011001110011110001112212122212112122222111111122121221212212112121112111222212211221112122111111111111111111111", "positions_angstrom": [[2.494, 8.715, 12.328], [8.59, 7.752, 10.264], [8.651, 3.473, 13.825], [5.884, 2.443, 5.761], [1.188, 2.268, 11.735], [0.564, 1.267, 5.676], [6.495, 2.007, 13.315], [8.22, 1.629, 8.562], [8.862, 5.709, 9.193], [3.398, 4.524, 10.982], [4.979, 0.571, 7.527], [3.121, 4.092, 7.944], [9.22, 2.14, 16.035], [1.211, 9.503, 10.135], [5.386, 10.199, 13.804], [8.508, 2.124, 5.522], [9.812, 5.509, 11.636], [9.2, 8.319, 6.139], [1.673, 8.169, 9.321], [8.0, 7.351, 5.533], [5.646, 1.013, 10.064], [5.835, 0.018, 8.78], [9.175, 9.564, 13.342], [1.862, 1.843, 9.039], [3.276, 1.653, 5.893], [4.709, 7.541, 9.333], [8.18, 2.387, 9.983], [3.176, 4.86, 9.379], [2.337, 3.44, 11.58], [6.274, 8.915, 13.23], [6.139, 4.385, 14.261], [0.696, 6.959, 9.863], [7.012, 6.582, 7.81], [9.751, 6.496, 10.414], [3.934, 6.487, 6.431], [3.204, 7.91, 9.896], [9.583, 1.3, 7.758], [5.411, 6.386, 5.737], [4.66, 1.943, 6.711], [0.157, 7.94, 5.489], [6.974, 6.236, 6.208], [1.496, 0.729, 12.181], [3.218, 1.593, 9.844], [7.102, 3.5, 13.382], [1.915, 0.639, 7.947], [9.534, 1.0, 6.155], [1.792, 3.168, 8.076], [2.84, 7.321, 5.572], [8.152, 7.243, 8.77], [7.395, 0.229, 8.373], [2.162, 9.77, 5.686], [4.149, 7.168, 7.873], [7.429, 4.682, 5.89], [3.195, 5.057, 6.656], [1.643, 8.293, 6.069], [4.206, 1.38, 12.282], [5.642, 6.36, 9.933], [9.048, 9.944, 5.888], [7.467, 2.858, 7.803], [9.131, 8.693, 14.775], [4.773, 3.496, 10.808], [5.088, 1.288, 13.653], [4.41, 3.12, 7.8], [1.981, 0.748, 6.302], [4.473, 1.852, 10.793], [0.705, 2.058, 10.163], [5.571, 8.961, 9.124], [0.248, 2.932, 12.903], [7.337, 3.072, 6.195], [9.196, 7.953, 7.742], [1.437, 8.235, 7.666], [1.31, 9.629, 11.795], [10.392, 9.024, 12.372], [3.312, 4.764, 15.535], [2.276, -0.174, 22.756], [0.524, 6.224, 23.18], [1.084, 1.693, 15.212], [2.28, 9.072, 21.171], [7.506, 7.85, 19.508], [5.777, 9.08, 21.168], [9.275, -0.173, 22.754], [5.776, 6.553, 21.369], [9.184, 9.259, 18.98], [5.776, -0.171, 22.752], [7.308, 5.152, 19.165], [7.237, 0.278, 16.23], [5.776, 1.303, 21.362], [7.831, 1.541, 17.668], [7.527, 7.666, 21.652], [7.527, 3.784, 23.125], [5.776, 5.079, 22.756], [0.528, 2.412, 21.654], [4.028, 3.783, 23.128], [9.768, 0.417, 18.066], [7.245, 6.63, 17.811], [0.365, 2.134, 17.242], [7.716, 9.285, 12.626], [3.932, 2.525, 19.592], [5.308, 8.044, 12.326], [7.449, -0.127, 18.955], [0.526, 3.782, 23.125], [9.277, 6.548, 21.359], [0.196, 7.932, 19.488], [7.529, 6.226, 23.178], [6.079, 2.872, 17.236], [7.527, 2.416, 21.651], [2.276, 6.545, 21.365], [8.668, 8.243, 17.136], [4.025, 7.664, 21.655], [9.421, 4.74, 19.126], [7.527, 9.034, 23.126], [0.525, 9.032, 23.122], [7.191, 2.416, 19.544], [2.276, 1.295, 21.364], [1.244, 6.946, 16.33], [4.183, 7.866, 19.559], [4.024, 6.225, 23.184], [5.71, 3.729, 19.063], [9.278, 1.298, 21.364], [9.075, 5.819, 17.334], [3.633, 7.391, 16.894], [2.272, 3.953, 18.962], [4.026, 2.415, 21.653], [4.541, 8.641, 15.688], [4.021, 4.816, 18.479], [2.711, 0.737, 19.079], [2.276, 5.075, 22.757], [5.776, 3.831, 21.17], [4.026, 0.975, 23.18], [4.028, 9.033, 23.129], [5.096, 4.113, 15.89], [7.525, 0.976, 23.177], [9.274, 9.076, 21.168], [1.179, 3.936, 17.305], [5.755, 9.252, 19.104], [9.277, 3.825, 21.167], [0.526, 0.973, 23.183], [2.522, 1.637, 17.319], [9.901, 6.97, 15.814], [6.029, 5.661, 16.662], [9.276, 5.078, 22.751], [9.292, 3.046, 18.31], [0.527, 7.661, 21.651], [2.279, 3.824, 21.172], [3.316, 10.085, 15.621], [1.109, 2.196, 19.394], [9.889, 4.559, 13.095], [2.756, 1.22, 15.616], [9.35, 0.627, 13.566], [7.183, 4.229, 11.91], [3.664, 7.444, 12.587], [3.59, 7.337, 14.368], [9.944, 1.999, 14.4], [0.822, 5.309, 19.443], [10.074, 5.734, 14.354], [4.257, 2.002, 14.863], [6.109, 8.459, 17.201], [6.494, 8.291, 14.744], [7.564, 9.124, 16.009], [1.898, 9.595, 18.365], [4.529, 0.131, 18.666], [2.207, 7.591, 18.638], [3.49, 5.816, 11.878], [6.967, 4.321, 9.938], [2.8, 6.385, 15.666]]}, "run_times": ["melt and quench of 2 cells with the learned potential PET-MAD, 64 runs (165 atoms): 2,062 to 5,563 s each on 4 vCPUs (AMD EPYC, Intel Xeon).", "r²SCAN relaxation, 128 runs (165 atoms): 349 to 7,947 s each on 16 vCPUs (AMD EPYC, Intel Xeon).", "HSE06 single point, 4 runs (165 atoms): 695 to 924 s each on 16 vCPUs (AMD EPYC)."]}